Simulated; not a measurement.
{"formula": "Sc4HfIn5", "space_group": "P4/mmm", "property": "a calculation that gave no result", "of": {"calculation": "magnetocrystalline anisotropy", "settings": {"functional": "r2SCAN", "self-consistent": false}}, "method": {"name": "magnetocrystalline anisotropy, for the crystal as relaxed in r²SCAN", "program": "dft"}, "notes": ["The remaining notes are on the crystal's structure and ground state.", "r²SCAN can give a metal moments that are too large, or that the real one lacks, and can choose the wrong order."], "caution": "The crystal's structure or ground state is in some doubt; see the notes after the results.", "structure": {"cell": {"a": 3.167, "c": 21.963}, "sites": [["Sc", "2g", 0, 0, 0.1988], ["Sc", "2g", 0, 0, 0.3997], ["Hf", "1a", 0, 0, 0], ["In", "1d", 0.5, 0.5, 0.5], ["In", "2h", 0.5, 0.5, 0.0991], ["In", "2h", 0.5, 0.5, 0.2996]], "relaxed_in": "r²SCAN", "starting_structure": "a calculated one from the Alexandria database"}, "ground_state": {"method": "r²SCAN", "program": "dft", "energy_above_hull_meV_per_atom": 1, "magnetic_order": "antiferromagnetic", "kind_of_order_is_decided_in_this_method": false}, "notes_on_the_results": {"notes": ["The anisotropy is not settled, since the spins' response to spin–orbit coupling could not be solved.", "The remaining notes are on the crystal's structure and ground state.", "The magnetic order is undecided, since the lowest states are too close to rank with confidence."]}, "run_times": {"this_calculation": ["r²SCAN single point with force-theorem magnetic anisotropy, stopped by an error (10 atoms, 196 k-points, spin-polarised): 54 s on 16 vCPUs (AMD EPYC)."]}}